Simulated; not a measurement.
{"formula": "Ta3Cr3C", "space_group": "Fd-3m", "property": "magnetic ground state among collinear orders", "method": {"name": "r²SCAN", "program": "dft", "known_error": "On metals of V to Ni other than oxides and halides in our tests, it told rightly whether a magnet has a net moment or is an antiferromagnet in 82 of 96, made strong magnets' net moments 14% too large on average, and gave moments to 13 of 22 that have no magnetic order. Its competing phases and elements may have used any of our builds. Put on one zero, their energies agreed within 0.13 meV per atom in nine of ten, but about one magnetic run in fifty ended in another state."}, "notes": ["The values leave out spin–orbit coupling.", "r²SCAN puts the magnetic metals Cr, Fe and Co too low in energy beside many of their compounds, so one that has been made can seem unstable, most of all where that element is among its competing phases."], "values": {"magnetic_order": "none", "kind_of_order_is_decided_in_this_method": true, "net_moment_μB_per_formula_unit": 0.0}, "structure": {"origin_choice": 2, "cell": {"a": 11.453}, "sites": [["Ta", "48f", 0.4326, 0.125, 0.125], ["Cr", "16c", 0, 0, 0], ["Cr", "32e", 0.2038, 0.2038, 0.2038], ["C", "16d", 0.5, 0.5, 0.5]], "relaxed_in": "r²SCAN", "starting_structure": "a guess, made by putting other elements into a known structure and scaling its cell"}, "ground_state": {"method": "r²SCAN", "program": "dft", "energy_above_hull_meV_per_atom": 92}, "notes_on_the_results": {"notes": ["No lower state came from starting with parallel or opposed spins."]}}